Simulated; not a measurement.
{"film": "amorphous In–Zn oxide (In:Zn = 1:1)", "defect": "an oxygen vacancy", "method": "Plane-wave PAW DFT in VASP 6.6.1, with the potentials In_d, Ga_d_GW, Zn, O and H, at 450 eV, in a periodic amorphous cell of about 72 metal atoms, made self-consistent at the one k-point (¼, ¼, ¼). Each run begins with a rough one in PBEsol, which in a charged cell gives a BRMIX warning, as it starts from neutral atoms. Every run is a single point at a structure that r²SCAN relaxed in our DFT code, in a cell that a learned potential had quenched. A defect's structure is a minimum from a search about one site. It needn't be the lowest there, nor its charge the stable one. The cell has one defect for about 100 O, and a uniform background cancels any charge. Its O are matched to the perfect film's by the least movement, which also names any vacant site, and a distance from the defect is from the nearest of that site and its H. r²SCAN and LAK are meta-GGAs, and HSE06 is a screened hybrid. A quadrupole coupling, as NMR sees it, is C_Q = eQV_zz/h, where V_zz is the largest principal value in size of the electric field gradient at the nucleus, with the atoms at rest and no spin. η is that tensor's asymmetry, from 0 to 1, and near 1 the sign of C_Q means little. Q is 2.85783 for ²H, −25.58 for ¹⁷O, 772 for ¹¹⁵In, 107 for ⁷¹Ga and 122 for ⁶⁷Zn, in mb (Pyykkö, Mol. Phys. 116, 1328, 2018), the last good to 8%. The cores are frozen, so their polarisation is left out. The atoms described are any H, any hydroxyl's O, the nearest metal to any H on metal and, where electrons are trapped, the nearby metal or pair of metals whose spheres gain most s electrons in r²SCAN. Beside an H, those must also match the metals that hold the electrons in our DFT code. If that leaves no O or no metal, the most changed one is added, which is that within 4 Å whose 1s level the defect moves most, up or down. In, Ga and Zn count as bonded to O within 2.65, 2.35 and 2.5 Å, and to H within 2.45, 2.2 and 2.25, and H to O within 1.3.", "film's_making": "The film is modelled by 7 cubic, periodic and stoichiometric cells of 162 atoms, with no surface and no hydrogen of their own. A learned potential cooled each from a melt, at 10 K/ps from 1,900 to 700 K, at no pressure. 5 more of this film's cells were dropped for beginning to crystallise. r²SCAN relaxed the cells to zero pressure, though a cube keeps a shear stress of about 1 GPa, and aged them: it put a vacancy (neutral, and +2) or a proton at each O, or a hydride beside each metal atom, relaxed, undid that and relaxed again, and kept any form that was over 0.04 eV lower with no O–O or metal–metal bond. A wider search can still find lower ones. A sputtered or ALD film isn't made so, and its structure may differ.", "known_errors": "Against PySCF's r²SCAN with all electrons in 11 small molecules, the gradients at In, Ga and Zn were on average 10 to 12% too small with the usual potentials, and 2 to 4% with semicore ones, which free the next s and p shells. With either they were about 4% too small at O, and 3% too large at H. In four cells of amorphous InGaZnO₄, semicore potentials raised In's by 10%, Ga's by 9% and Zn's by 4%. No value here is corrected for that. In five defects' cells with the usual potentials, a cutoff of 600 eV or four k-points moved an element's in r²SCAN by under 1% on average. No larger cell was tried, and no second code has repeated a film.", "lab_check": "Against seven measured couplings of Zn, Ga and O in crystalline oxides and hydroxides, r²SCAN's median miss was 20%, which misses our bar of 15%, LAK's 20% and HSE06's 18%. r²SCAN's were 20 to 26% too small at three Ga, 43% at the one Zn, and up to 17% too large at three O. With semicore potentials, which we tried afterwards, its median miss was 18%. We found none at In or H, or in a film.", "series": "Quadrupole couplings: oxygen vacancies in amorphous In–Zn oxide (In:Zn = 1:1)", "cell": {"name": "cell 2, site 135", "atoms_with_no_defect": "In36 Zn36 O90", "side_Å": 12.77, "film's_density_g/cm³": 6.32}, "charge": "0", "metals_about_the_vacant_site_in_the_perfect_film": "In4", "atoms_within_4_Å_of_the_defect_or_described_below,_by_their_numbers_in_this_cell,_xyz_in_Å": "the vacant site: 0.00 0.00 0.00; In 6: 1.83 0.53 0.21; In 34: -0.17 -0.76 -1.97; In 5: -0.35 -1.55 1.58; O 77: -1.14 -2.02 -0.40; In 4: -1.05 2.10 -0.21; O 74: -1.52 1.25 1.60; O 80: 1.84 -1.67 0.87; O 149: -1.32 1.00 -2.04; O 139: 0.99 2.57 -0.36; O 132: 2.46 0.89 2.12; O 137: 1.56 -1.88 -2.34; Zn 57: 2.00 -2.78 -0.70; O 117: 0.32 -0.81 3.44; Zn 47: 1.73 2.26 -2.18; O 130: 3.20 0.93 -1.39; O 81: 1.13 0.72 -3.48; O 152: -2.42 -1.54 2.44; In 0: -3.33 -2.04 -0.11", "about_this_form": ["In r²SCAN this form's highest filled level lies over the conduction edge or within 0.3 eV of it, so in a larger cell the band may take its electrons."], "nuclei": [{"nucleus": "¹⁷O of atom 74", "is": "the most changed O within 4 Å", "neighbours_(and_how_many_O_each_metal_has)": "In at 2.05 Å (5 O), In at 2.09 Å (5 O), In at 2.18 Å (6 O)", "from_the_defect_Å": 2.54, "in_the_perfect_film": "In at 2.05 Å (5 O), In at 2.05 Å (5 O), In at 2.08 Å (6 O)", "moved_from_there_Å": 0.39, "in_the_perfect_film_in_r²SCAN": {"C_Q_MHz": 4.73, "η": 0.5}, "C_Q_MHz": {"r²SCAN": -3.59, "LAK": -3.28, "HSE06": -3.8}, "η": {"r²SCAN": 0.42, "LAK": 0.37, "HSE06": 0.48}}, {"nucleus": "¹¹⁵In of atom 6", "is": "a metal with a share of the trapped electrons", "neighbours": "O at 2.04, 2.15, 2.29 and 2.29 Å; nearest metal Zn at 2.96 Å", "from_the_defect_Å": 1.92, "in_the_perfect_film": "O at 2.01, 2.07, 2.10, 2.24 and 2.35 Å; nearest metal Zn at 2.99 Å", "moved_from_there_Å": 0.21, "s_electrons_gained_in_r²SCAN": 0.1, "in_the_perfect_film_in_r²SCAN": {"C_Q_MHz": 232, "η": 0.92}, "C_Q_MHz": {"r²SCAN": -229, "LAK": -226, "HSE06": -236}, "η": {"r²SCAN": 0.63, "LAK": 0.69, "HSE06": 0.69}}], "other_atoms_within_4_Å": {"columns": "the atom (and its neighbours), its distance from the defect in Å, C_Q in MHz in the perfect film in r²SCAN, the same here in r²SCAN, LAK and HSE06, and η here in r²SCAN", "rows": ["In 34 (5 O) 2.12 182 -260 -254 -274 0.15", "In 5 (5 O, was 6 O) 2.24 -187 -198 -196 -208 0.66", "O 77 (In4) 2.35 -0.75 2.33 2.09 2.47 0.33", "In 4 (5 O) 2.36 176 159 157 166 0.50", "O 80 (In2Zn2) 2.63 -1.22 -2.72 -2.57 -2.74 0.74", "O 149 (In3Zn) 2.63 2.38 2.65 2.41 2.72 0.58", "O 139 (In3Zn) 2.78 1.92 2.35 2.14 2.46 0.53", "O 132 (In3Zn) 3.37 -3.93 -3.06 -2.85 -3.29 0.85", "O 137 (InZn3) 3.39 -1.10 -1.07 -0.90 -1.08 0.18", "Zn 57 (4 O) 3.50 21.3 25.0 25.6 25.5 0.32", "O 117 (In2Zn2) 3.55 -4.07 -4.08 -3.82 -4.32 0.70", "Zn 47 (5 O) 3.58 12.0 -11.9 -12.2 -12.2 0.34", "O 130 (InZn3) 3.61 -4.27 -3.35 -3.03 -3.41 0.92", "O 81 (In3Zn2, was In2Zn2) 3.73 3.00 -2.22 -2.11 -2.36 0.78", "O 152 (In2Zn) 3.77 3.33 -3.35 -3.23 -3.50 0.87", "In 0 (5 O) 3.91 244 203 201 213 0.22"]}, "run_times": ["r²SCAN ground state, with core levels and field gradients, in VASP, 2 runs (161 to 162 atoms): 490 to 1,083 s each on 16 vCPUs (AMD EPYC).", "LAK ground state, with core levels and field gradients, in VASP (161 atoms): 852 s on 16 vCPUs (AMD EPYC).", "HSE06 ground state, with core levels and field gradients, in VASP (161 atoms): 1,536 s on 16 vCPUs (Intel Xeon)."]}